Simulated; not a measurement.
{"formula": "Zn2MoO4(SeO3)", "space_group": "P2_1", "property": "an insulator's band gap by Slater's half-occupation idea, a semilocal stand-in for GW", "method": {"name": "the DFT-1/2 method, starting from the crystal as relaxed in r²SCAN", "program": "VASP 6.6.1; Quantum ESPRESSO 7.5 for the free atoms' tabulated potentials", "run_in": "PBEsol-1/2", "in_general": "Ferreira, Marques and Teles's method (2008) adds to PBEsol the change in an atom's potential on losing half an electron, cut off to give the widest gap. It is self-consistent, without spin–orbit coupling. Against Tran and Blaha's measured gaps (2017), ours average 0.3 eV too wide for 32 semiconductors (at worst 1.0), and too narrow for five wide-gap oxides (0.5), seven wide-gap halides (1.0), and copper(I) oxide and halides (0.9). Quantum ESPRESSO's atomic code gives that change in the potential, and VASP the levels. Our own scripts trim the change, add it to the PAW data, choose the shells and radii, and find the band edges.", "caveats": ["Its base functional and its rule for d shells were kept here partly because the alternatives overshot measured gaps further, and this crystal may have been among those compared."]}, "caution": "Some of these results are doubtful; see the notes after them.", "values": {"band_gap_in_PBEsol-1/2_in_eV": 4.55, "excess_of_the_least_direct_gap_over_the_band_gap_in_PBEsol-1/2_in_eV": 0}, "structure": {"cell": {"a": 5.146, "b": 8.321, "c": 7.228, "beta": 98.66}, "sites": [["Zn", "2a", 0.0345, 0, 0.2726], ["Zn", "2a", 0.4394, 0.1767, 0.9853], ["Mo", "2a", 0.4272, 0.665, 0.4836], ["Se", "2a", 0.0391, 0.8783, 0.8854], ["O", "2a", 0.1664, 0.3426, 0.9512], ["O", "2a", 0.2043, 0.6993, 0.8799], ["O", "2a", 0.2206, 0.514, 0.5517], ["O", "2a", 0.2522, 0.846, 0.4498], ["O", "2a", 0.2594, 0.9773, 0.0489], ["O", "2a", 0.2946, 0.1869, 0.338], ["O", "2a", 0.478, 0.109, 0.7327]], "relaxed_in": "r²SCAN", "starting_structure": "a measured one from the Crystallography Open Database"}, "notes_on_the_results": {"notes": ["Band gap in PBEsol-1/2, by VASP, on the structure that r²SCAN gave: 4.55 eV, direct, at Γ.", "In plain PBEsol, the valence top's projection on the atoms' orbitals is 76% O p and 17% Zn d. Zn 3d held at least a quarter of the top at a later stage, once another shell had been corrected. Half an electron was taken from each of O 2p and Zn 3d.", "The radii were scanned on a coarser k-mesh, where plain PBEsol gives a gap of 3.73 eV. Each shell was scanned with the other kept shells corrected. With O 2p's potential cut off at 1.01, 1.18 and 1.38 Å, the gap is 4.47, 4.55 and 4.45 eV, against 3.93 without it, so 1.17 Å was taken, at the peak of a curve through those. With Zn 3d's potential cut off at 0.68, 0.79 and 0.93 Å, the gap is 4.54, 4.55 and 4.54 eV, against 4.08 without it, so 0.79 Å was taken.", "With the correction, Se 4p holds 13% of the top on that mesh, short of the quarter from which a shell is corrected. Correcting it too would give 4.92 eV there, in place of 4.55. That threshold is only a convention, and a like crystal may fall on its other side.", "With the correction, the projection is 70% O p and 13% Se p at the valence top, and 69% Mo d and 24% O p at the conduction bottom.", "Band gap in r²SCAN itself, by our DFT code in the ground state: 4.16 eV, direct, at Γ."]}, "run_times": {"this_calculation": ["VASP, PBEsol-1/2 ground state and band-edge search, with the coarser runs that choose the correction (22 atoms, 36 k-points): 18 min on 16 vCPUs (AMD EPYC)."]}}